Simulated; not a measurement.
{"formula": "Pu(SeO3)2", "space_group": "P2_1/c", "property": "relaxed structure and formation energy", "method": {"name": "r²SCAN", "program": "dft", "known_error": "On compounds of Pa to Cm in our tests, with or without rVV10, it missed over 50 measured formation enthalpies by 0.07 to 0.08 eV per atom and 147 volumes by 2.2% on average."}, "notes": ["The values with spin–orbit coupling rest on a further run, with no atom moved and the spins started along c. All the others leave it out. With Pa to Cm we haven't tested the coupling's effect on the formation energy against measurement, and it can differ much between functionals and between programs.", "The hull is built from a list of measured and predicted phases of these elements, in the same method. Most of those were relaxed by a learned potential and then loosely by DFT, which in a few left the potential's cell as it was.", "In our tests the cohesive energies of Th to Cm missed by up to 1 eV per atom.", "The density takes Pu's mass number as 244.", "A label such as Se1 counts that element's sites, in the structure's order.", "A partly filled 5f shell has several states in r²SCAN, and a calculation can end in one that is up to 0.1 eV per atom above the lowest, with another gap and another ranking of the magnetic orders.", "The moments on plutonium are the spins alone, without the orbital moment, which opposes the spin and is usually as large or larger. The real moments on plutonium, and their order, may be quite different, or they may vanish.", "Plutonium has no stable isotope, so this crystal is radioactive.", "r²SCAN can choose the wrong magnetic order, or give one to a crystal that really has none."], "values": {"formation_energy_eV_per_atom": -1.726, "energy_above_hull_meV_per_atom": 0, "cohesive_energy_eV_per_atom": 4.54, "band_gap_eV": 1.34, "gap_is_direct": false, "least_direct_gap_eV": 1.37, "density_g_per_cm3": 6.27, "volume_Å3_per_atom": 14.65, "magnetic_order": "ferromagnetic", "kind_of_order_is_decided_in_this_method": true, "net_moment_μB_per_formula_unit": 4.0, "formation_energy_with_spin_orbit_eV_per_atom": -1.739, "band_gap_with_spin_orbit_eV": 1.34, "dimensions_of_bonding": 3, "is_polar": false, "nearest_neighbours_Å": {"Se–O": 1.68, "Pu–O": 2.23}, "neighbours": {"Pu": "8 O at 2.23 to 2.53 Å", "Se1 and Se2": "3 O at 1.68 to 1.75 Å [SeO₃ trigonal pyramid]", "O1 and O4": "1 Se at 1.72 to 1.75 Å and 2 Pu at 2.35 to 2.53 Å", "O2, O3, O5 and O6": "1 Se at 1.68 to 1.71 Å and 1 Pu at 2.23 to 2.36 Å"}, "lowest_mixture_of_other_formulas": [{"formula": "SeO2", "space_group": "P4_2/mbc", "share_of_atoms": 0.667, "formation_energy_eV_per_atom": -0.705, "structure_is_from": "the Materials Project"}, {"formula": "PuO2", "space_group": "Fm-3m", "share_of_atoms": 0.333, "formation_energy_eV_per_atom": -3.581, "structure_is_from": "the Materials Project"}], "energy_above_that_mixture_meV_per_atom": -63}, "structure": {"cell": {"a": 7.027, "b": 10.755, "c": 8.54, "beta": 125.18}, "sites": [["Pu", "4e", 0.2455, 0.0969, 0.4894], ["Se", "4e", 0.1969, 0.7134, 0.9291], ["Se", "4e", 0.2872, 0.0729, 0.0664], ["O", "4e", 0.0127, 0.5998, 0.9188], ["O", "4e", 0.0506, 0.7441, 0.1982], ["O", "4e", 0.165, 0.0981, 0.1874], ["O", "4e", 0.3783, 0.5994, 0.9432], ["O", "4e", 0.4158, 0.2145, 0.0996], ["O", "4e", 0.4713, 0.0155, 0.7833]], "relaxed_in": "r²SCAN", "before_relaxation": {"source": "a calculated one from the Materials Project", "space_group": "P2_1/c", "cell": {"a": 7.01, "b": 10.765, "c": 8.49, "beta": 125.32}, "sites": [["Pu", "4e", 0.2457, 0.0964, 0.4898], ["Se", "4e", 0.199, 0.7142, 0.9319], ["Se", "4e", 0.2845, 0.0733, 0.0629], ["O", "4e", 0.0145, 0.5994, 0.9207], ["O", "4e", 0.0506, 0.7439, 0.1982], ["O", "4e", 0.16, 0.0962, 0.1843], ["O", "4e", 0.3811, 0.5998, 0.946], ["O", "4e", 0.416, 0.2154, 0.1024], ["O", "4e", 0.473, 0.0163, 0.7861]]}}, "notes_on_the_results": {"notes": ["DFT reaches this structure both by itself and after a learned potential has taken the relaxation's first steps. No distortion of lower symmetry was looked for, except any that an order of spins or orbitals brings, so the crystal may be unstable against one.", "The lowest orders that were compared lie within 1 meV per magnetic atom of each other, so in this method the crystal would order only below about 10 K, if at all, unless other pairs of spins couple more strongly.", "Through its 8 O, Pu shares edges with 2 Pu and 1 Se, and corners with 6 Se. Through its 3 O, Se1 shares an edge with 1 Pu, and corners with 3 Pu. Through its 3 O, Se2 shares corners with 3 Pu.", "The formation energy is relative to distorted δ-Pu (not its usual form, antiferromagnetic in r²SCAN, unlike the real metal), trigonal Se and O₂ molecules.", "Another structure of this formula, one built by analogy with a form of ThSe₂O₆, in space group Pna2_1, lies 13 meV per atom above the crystal.", "The relaxed crystal is itself among the listed phases, one from the Materials Project, and the Materials Project or the COD lists a sample in its space group.", "The band gap is indirect, from Γ to a point near k = (0.33, 0, −0.53). Both edges of the gap belong to the majority spin. The least direct gap within one spin lies at a point near k = (0.2, 0, −0.27). r²SCAN puts the filled 5f levels of plutonium too high and the empty ones too low, so the real gap may be much wider than r²SCAN's, as it was by 1.5 to 2 eV in our tests of three dioxides. Here k is in the reciprocal axes of the conventional cell."]}, "run_times": {"relaxation_and_ground_state": ["The learned potential PET-OMat, first guess at the structure, which DFT may not use (36 atoms): 13 s on 4 vCPUs (AMD EPYC).", "r²SCAN single point, 23 runs (spin-polarised): from 46 s (36 atoms, 24 k-points, light settings) to 7.1 min (36 atoms, 80 k-points) on 16 vCPUs (AMD EPYC), summing to 41 min.", "r²SCAN relaxation, 2 runs (36 atoms, spin-polarised): 1.8 min (12 k-points, 4 steps) and 6.2 min (20 k-points, 10 steps) on 16 vCPUs (AMD EPYC).", "r²SCAN single point with band energies, 3 runs (36 atoms, spin-polarised): from 60 s (12 k-points, bands at 19 k-points) to 3.6 min (80 k-points, bands at 43 k-points) on 16 vCPUs (AMD EPYC), summing to 8.0 min.", "r²SCAN+SOC single point with band energies (36 atoms, 12 k-points, bands at 19 k-points): 16 min on 16 vCPUs (AMD EPYC).", "Together these used 19 vCPU-hours."]}}